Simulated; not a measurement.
{"formula": "Nb2OF8", "space_group": "P2/c", "property": "point defect", "of": {"defect": "Cl on O's site"}, "method": {"name": "r²SCAN+rVV10 supercell at one k-point, searched from several starting structures in PBEsol, corrected for its size, and set against HSE06's band edges", "program": "VASP 6.6.1, with our DFT code for the band edges and the permittivity, and pydefect 0.10.1 for the correction"}, "notes": ["Charges from +1 to −1 were calculated, in a supercell of 88 atoms whose images lie 9.9 Å apart. There, at one mean-value k-point, away from Γ, VASP relaxed eleven defect structures with PBEsol, and then, with r²SCAN+rVV10, the best at each charge that the defect held. A relaxation stops, often at its first step in the second functional, once it is predicted to gain under 4 meV more in the first or 8 meV in the second, and that gain is counted. One that runs out of steps may have up to 50 meV left. The size correction (after Kumagai and Oba) uses a static permittivity of 5.1 to 8.0 by axis.", "Only the nearest neighbours are listed, so longer bonds may be left out.", "The remaining notes are on the crystal's structure and ground state.", "In a wide-gap oxide of Ti, V, Nb, Ta, Mo or W, the gap in r²SCAN+rVV10 is typically 0 to 15% below the measured edge of absorption, by our tests."], "caution": "Some of these results are doubtful; see the notes after them.", "structure": {"cell": {"a": 8.514, "b": 4.965, "c": 15.336, "beta": 105.94}, "sites": [["Nb", "4g", 0.036, 0.0937, 0.1538], ["Nb", "4g", 0.422, 0.2376, 0.6197], ["O", "4g", 0.2048, 0.06, 0.6277], ["F", "2e", 0, 0.8149, 0.25], ["F", "2f", 0.5, 0.9249, 0.25], ["F", "4g", 0.0197, 0.4261, 0.0987], ["F", "4g", 0.1374, 0.069, 0.9286], ["F", "4g", 0.1485, 0.2335, 0.2775], ["F", "4g", 0.3273, 0.3804, 0.5074], ["F", "4g", 0.3518, 0.5175, 0.682], ["F", "4g", 0.3656, 0.3508, 0.8595], ["F", "4g", 0.4642, 0.105, 0.081]], "relaxed_in": "r²SCAN+rVV10", "starting_structure": "a calculated one from the Materials Project"}, "values": {"stable_charges": null, "transition_levels": null, "formation_energy_with_fermi_level_at_valence_band_top_eV": null, "formation_energy_with_fermi_level_in_mid_gap_eV": null}, "ground_state": {"method": "r²SCAN+rVV10", "program": "our DFT code", "energy_above_hull_meV_per_atom": 42, "magnetic_order": "none"}, "notes_on_the_results": {"notes": ["The band edges are HSE06's, by our DFT code, 6.4 eV apart. Aligned by the mean electrostatic potential, HSE06's valence-band top lies 0.87 eV below r²SCAN+rVV10's, and its conduction-band bottom 0.43 eV above r²SCAN+rVV10's, whose gap is 5.08 eV with the supercell's settings. Unless it is said below, a deep level stays put while those edges move, so its depth changes by that edge's shift.", "The defect's levels aren't settled, since at a charge of −1 a run didn't finish or didn't settle.", "The study goes on without counting those runs of the defect, so none of the numbers below is settled. As the Fermi level rises through the gap, the defect's charge goes from +1 to 0, then −1. (+1/0) lies 4.54 eV above the valence-band top and 1.84 eV below the conduction-band bottom. (0/−1) lies 6.21 eV above the valence-band top and 0.17 eV below the conduction-band bottom. A missing state could only deepen the donor level.", "At a charge of +1, it has 1 Nb at 2.23 Å, where O had 2 Nb at 1.77 to 2.08 Å (of which 1 Nb is now 2.82 Å away), and lies 0.4 Å off the site. At a charge of 0, with one unpaired electron and 86% of the atoms' spin on one Nb, it has 2 Nb at 2.38 to 2.55 Å and 2 F at 2.75 to 2.81 Å, where O had 2 Nb at 1.77 to 2.08 Å and 1 F at 2.63 Å, and lies 0.6 Å off the site. At a charge of −1, it has 2 Nb at 2.34 to 2.54 Å and 2 F at 2.77 to 2.81 Å, where O had 2 Nb at 1.77 to 2.08 Å and 1 F at 2.63 Å, and lies 0.6 Å off the site.", "Formation energy, not settled: −0.45 eV with the Fermi level in mid-gap (−3.64 eV at the valence-band top and 0.74 eV at the conduction-band bottom), under the conditions of growth that favour the defect most, with chemical potentials, counted from the elements at 0 K, of −1.85 eV for Cl and −3.89 eV for O, in equilibrium with solid NbF₅ from the Materials Project, solid NbOF₃ from our own calculations, solid Nb₃Cl₈ from the Materials Project and solid Nb₂F₅ from the Materials Project. Where the energy is below zero, the defect would form until it had moved the Fermi level. These energies put the crystal 42 meV per atom above its competing phases of other formulas, so it is taken as level with them, which narrows the chemical potentials' range or fixes them.", "At a charge of 0 the defect can capture a hole from the valence-band top, which frees 4.54 eV. Its luminescence isn't settled, since its levels aren't, so these numbers are only for information. The atoms then move, by 4.9 amu^½ Å in mass-weighted distance, and give 1.08 eV to phonons, so the emission peaks at 3.46 eV. Of that relaxation, 0.36 eV is the correction for the cell's size, mostly for the ions' polarisation beyond it. The motion and its forces are only those within the cell. By the forces that set off that motion, the phonons' mean energy is 54 meV, and so the Huang–Rhys factor is 20. That makes the band 0.57 eV wide at half its height in the cold, and 0.64 eV at 300 K. The two states' parabolas cross 2.8 eV up, which is the classical barrier to capture without light. Any error in HSE06's gap passes into these energies.", "At a charge of −1 at least one starting structure didn't settle, or rearranged the whole cell, and is left out. (0/−1) lies inside r²SCAN+rVV10's own conduction band, and is in the gap only if it really stays put while that edge moves to HSE06's.", "The remaining notes are on the crystal's structure and ground state.", "The crystal's relaxation moved far from the starting structure."], "on_the_method": {"known_error": "Twenty donors' levels were 0.15 eV from measured ones on average, but the seven deeper than 0.1 eV were 0.4 off and the worst 1.4; formation energies were 0.5 eV off for Schottky and Frenkel pairs, nearly all in halides, and a like calculation of neutral oxygen vacancies was 0.8 eV off."}}, "run_times": {"this_property": ["Our DFT code, r²SCAN single point (44 atoms, 18 k-points): 27 s on 4 vCPUs (Intel Xeon 6975P-C).", "Our DFT code, r²SCAN single point (44 atoms, 64 k-points): 20 s on 16 vCPUs (AMD EPYC).", "Our DFT code, r²SCAN single point with band energies, 4 runs (44 atoms): from 12 s (18 k-points, bands at 11 k-points) to 29 s (18 k-points, bands at 60 k-points) on 16 vCPUs, summing to 83 s.", "Our DFT code, HSE06 single point with band energies (44 atoms, 8 k-points, bands at 2 k-points): 2.2 min on 16 vCPUs (AMD EPYC).", "Our DFT code, r²SCAN DFPT Γ-point phonons, permittivity and Born charges with their ground state (44 atoms, 18 k-points, further k-points of its own for the field's response): 3.5 min on 16 vCPUs (Intel Xeon).", "pydefect, finite-size charge corrections, 11 runs: 2 to 3 s each on 4 vCPUs (AMD EPYC), summing to 26 s.", "Its runs, timed or not, include those on the perfect crystal, and any on an element, but not those behind its hull of competing phases."]}}